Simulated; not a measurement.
{"formula": "InSb(P2O7)2", "space_group": "Pna2_1", "property": "surface energy and band edges", "of": {"face": "(1 0 0)", "termination": "O, with O at 0.12 Å, half a plane of O at 0.41 Å and O at 1.27 Å beneath it as cut"}, "method": {"name": "r²SCAN on a slab, with HSE06 for the band edges that are marked so", "program": "dft", "known_error": "In our tests on ten faces, ionisation energies were on average 0.4 eV off in HSE06 and 0.8 in r²SCAN, and up to 1.1 and 1.7 too low (MgO), and seven faces' affinities 0.3 and 0.4 eV off on average, and up to 0.9 and 1.2; the surface energy is untested."}, "notes": ["The band edges are the crystal's own, and leave out the face's states in the gap.", "The cut isn't flat, but goes round some atoms.", "The cut breaks 3.1 In–O (2.16 to 2.19 Å) and 3.1 Sb–O (1.94 to 1.95 Å) bonds per nm², for the two new faces together.", "The slab is bare and stoichiometric. A learned potential (PET-OMat) chose its cut and starting positions, from which r²SCAN relaxed it, with its middle held. A reconstruction may have been missed.", "The values leave out spin–orbit coupling.", "The remaining notes are on the crystal's structure and ground state.", "The gap in r²SCAN is typically 20 to 30% too narrow, by our tests."], "caution": "Some of these results are doubtful; see the notes after them.", "values": {"surface_energy_J_per_m2": 0.91, "ionisation_energy_eV": 9.8, "electron_affinity_eV": 5.65, "ionisation_energy_hse06_eV": 10.7, "electron_affinity_hse06_eV": 5.38, "gap_at_face_eV": 1.22, "filled_surface_states_above_valence_top_eV": 1.96, "empty_surface_states_below_conduction_bottom_eV": 0.97, "tensile_surface_stress_averaged_over_directions_N_per_m": 1.3, "outer_atoms_move_out_from_slab_middle_A": {"O": -0.05}}, "structure": {"cell": {"a": 7.955, "b": 16.154, "c": 7.999}, "sites": [["In", "4a", 0.0167, 0.1261, -0.0008], ["Sb", "4a", 0.0191, 0.3773, 0.5012], ["P", "4a", 0.0885, 0.5672, 0.6245], ["P", "4a", 0.0962, 0.8136, 0.897], ["P", "4a", 0.1064, 0.3294, 0.8858], ["P", "4a", 0.1252, 0.0753, 0.5965], ["O", "4a", 0.0053, 0.3216, 0.7183], ["O", "4a", 0.0206, 0.4101, 0.9675], ["O", "4a", 0.0194, 0.0042, 0.5418], ["O", "4a", 0.0346, 0.4244, 0.2741], ["O", "4a", 0.0547, 0.1586, 0.5108], ["O", "4a", 0.068, 0.2559, 0.9926], ["O", "4a", 0.0742, 0.7194, 0.8857], ["O", "4a", 0.1006, 0.855, 0.7317], ["O", "4a", 0.1279, 0.4746, 0.5991], ["O", "4a", 0.1428, 0.094, 0.7788], ["O", "4a", 0.1972, 0.567, 0.0174], ["O", "4a", 0.2126, 0.8519, 0.3611], ["O", "4a", 0.2433, 0.3297, 0.496], ["O", "4a", 0.2461, 0.6163, 0.637]], "relaxed_in": "r²SCAN", "starting_structure": "a calculated one from the Materials Project", "slab": {"atoms": 240, "thickness_A": 23.9, "surface_cell": {"a": 8.0, "b": 16.15, "gamma": 90.0}}}, "ground_state": {"method": "r²SCAN", "program": "dft", "energy_above_hull_meV_per_atom": 0, "magnetic_order": "none"}, "notes_on_the_results": {"notes": ["Relaxing moves O atoms by up to 1.6 Å, so the values are of a face that has rearranged, and may no longer end as it was cut.", "The surface energy isn't converged with thickness: a thinner slab gives 1.03 J/m².", "The gap at the face isn't converged with thickness: a thinner slab's is at most 0.59 eV."]}, "run_times": {"this_property": ["The learned potential PET-OMat, first guess at the structure, which DFT may not use (80 atoms): 22 s on 4 vCPUs (AMD EPYC).", "The learned potential PET-OMat, screening and relaxations of candidate slabs, 6 runs: from 9 s (at most 128 atoms) to 18 min (at most 200 atoms, 8 faces) on 16 vCPUs, summing to 36 min.", "r²SCAN relaxation in a fixed cell, 2 runs (80 atoms, 9 k-points, cell with vacuum): 6 s (9 steps) and 9 s (15 steps) on one H100 GPU.", "r²SCAN relaxation in a fixed cell, 5 runs (cell with vacuum): from 1.8 min (160 atoms, 3 k-points, 7 steps) to 14 min (240 atoms, 6 k-points, 15 steps) on 16 vCPUs (Intel Xeon), summing to 31 min.", "r²SCAN single point, 16 runs: from 13 s (80 atoms, 18 k-points) to 15 min (240 atoms, 28 k-points, cell with vacuum) on 16 vCPUs, summing to 48 min.", "r²SCAN single point (80 atoms, 40 k-points): 5 s on one H100 GPU.", "r²SCAN single point with band energies, 4 runs: from 16 s (80 atoms, 8 k-points, bands at 1 k-point) to 20 min (240 atoms, 8 k-points, bands at 17 k-points, cell with vacuum) on 16 vCPUs, summing to 44 min.", "HSE06 single point (80 atoms, 9 k-points): 50 s on 32 vCPUs (AMD EPYC).", "HSE06 single point, 3 runs (cell with vacuum): from 2.0 min (80 atoms, 4 k-points) to 11 min (160 atoms, 3 k-points) on 16 vCPUs (Intel Xeon), summing to 21 min.", "Together these used 48 vCPU-hours and 20 s of an H100.", "These runs were for 4 cuts of its faces together."]}}